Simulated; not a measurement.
{"formula": "BaPuO4(OH)·H2O", "space_group": "P-1", "property": "orbital make-up of the electronic states", "method": {"name": "r²SCAN+U (U = 1 eV on Pu), with Löwdin's projections of the states", "program": "dft", "known_error": "We haven't tested it with a U on an f shell, and without a U another choice of orbitals often changes a share by 10 to 60% of itself, and typically moves a centre by 0.1 eV, or by 0.3 for an early metal's d and 0.7 for a metal's p."}, "notes": ["The DFT code projects the states on free atoms' orbitals, made orthogonal by Löwdin's method, and our own script averages over energy, so counts and shares are approximate.", "A shell's centre is the mean energy of the middle 80% of its filled states, over all its element's atoms, and its marks are the means around their 10% and 90% points. Its count includes its share of the bonds, so a formally empty shell has one too.", "What a shell has below the lowest energy that is counted, as in the 2s bands of N, O and F, is left out, so its count can be short.", "Energies are from the valence-band top, and states are counted down to −12 eV, or −17 for Ba 5p. A shell may have gaps between its marks, so its centre is a mean and needn't be a level. Weight in a distant band can pull a mark far out, and the centre too.", "The U lowers the filled states of the shell that it acts on and raises the empty ones, so these figures depend on its size.", "In reality the 5f states of Pu are much changed by spin–orbit coupling and by correlation, which are left out, so their figures are only a rough guide.", "The shares of the highest filled and the lowest empty state are means over any states that are degenerate with them. Those within 0.3 eV can differ, since a flatter band nearby can outweigh that state.", "The rest of the states lies in shells that aren't named, such as most elements' outer s, or in no orbital, as between the atoms. Most metals' empty p shells aren't projected on, so their neighbours' counts and shares take in part of that weight.", "The empty d shell of Ba is projected on for the shares, and not for the counts.", "The d shells of Ba and Pu are wide enough to take in part of the neighbours' states, so their weight in the filled states can be too high.", "These states are calculated without spin–orbit coupling, which would split Ba 5p.", "The remaining notes are on the crystal's structure and ground state.", "With spin–orbit coupling a gap in r²SCAN+U is usually too narrow, so it needn't be nearer the real one than the gap without.", "r²SCAN+U can choose the wrong magnetic order, or give one to a crystal that really has none."], "caution": "The crystal's structure or ground state is in some doubt; see the notes after the results.", "structure": {"cell": {"a": 6.737, "b": 6.988, "c": 7.395, "alpha": 89.5, "beta": 65.68, "gamma": 66.13}, "sites": [["Ba", "2i", 0.2091, 0.4599, 0.1672], ["Pu", "1a", 0, 0, 0], ["Pu", "1h", 0.5, 0.5, 0.5], ["O", "2i", 0.0769, 0.2314, 0.9801], ["O", "2i", 0.2115, 0.4921, 0.5389], ["O", "2i", 0.2481, 0.8407, 0.0705], ["O", "2i", 0.2925, 0.8649, 0.66], ["O", "2i", 0.3197, 0.082, 0.3268], ["O", "2i", 0.4659, 0.4346, 0.7521], ["H", "2i", 0.2633, 0.9539, 0.563], ["H", "2i", 0.3449, 0.9641, 0.2378], ["H", "2i", 0.4773, 0.0628, 0.3152]], "relaxed_in": "r²SCAN+U (U = 1 eV on Pu)", "starting_structure": "a guess, made by putting other elements into another crystal's structure, and relaxing or resizing it with learned potentials"}, "values": {"filled_shells": {"Ba 5p": {"electrons_per_atom": 5.9, "centre_eV": -10.21, "lower_mark_eV": -10.5, "upper_mark_eV": -9.1}, "Pu 6d": {"electrons_per_atom": 1.6, "centre_eV": -3.05, "lower_mark_eV": -4.8, "upper_mark_eV": -2.1}, "Pu 5f": {"electrons_per_atom": 4.8, "centre_eV": -1.57, "lower_mark_eV": -3.0, "upper_mark_eV": -0.4}, "O 2p": {"electrons_per_atom": 4.7, "centre_eV": -2.28, "lower_mark_eV": -5.1, "upper_mark_eV": -0.5}, "H 1s": {"electrons_per_atom": 0.3, "centre_eV": -6.31, "lower_mark_eV": -7.5, "upper_mark_eV": -3.6}}, "shares_within_0.3_eV_of_the_valence_band_top_percent": {"O 2p": 65, "Pu 5f": 25, "Ba 5d": 1, "the rest": 9}, "shares_within_0.3_eV_of_the_conduction_band_bottom_percent": {"Pu 5f": 78, "O 2p": 17, "Ba 5d": 2, "the rest": 3}, "shares_of_the_highest_filled_state_percent": {"O 2p": 65, "Pu 5f": 25, "Ba 5d": 1, "the rest": 9}, "shares_of_the_lowest_empty_state_percent": {"Pu 5f": 81, "O 2p": 14, "Ba 5d": 3, "the rest": 2}}, "ground_state": {"method": "r²SCAN+U", "program": "dft", "energy_above_hull_meV_per_atom": 18, "magnetic_order": "ferrimagnetic"}, "notes_on_the_results": {"notes": ["The highest energy at which Ba 5p holds most of the states is −9.74 eV, and the next band begins 2.20 eV above that.", "The remaining notes are on the crystal's structure and ground state.", "The ground state's moments on plutonium are the spins alone, without the orbital moments that spin–orbit coupling brings. The real moments on plutonium, and their order, may be quite different, or they may vanish.", "Its opposed Pu moments are equal, as in an antiferromagnet, and it counts as ferrimagnetic only because no symmetry relates their sites.", "The electrons with a U may settle in several states, and this is the lowest that a search found in this cell."]}, "run_times": {"this_property": ["r²SCAN+U single point with density of states, 2 runs (22 atoms, 80 k-points, 810-point k-mesh for the density of states, spin-polarised): 91 to 94 s each on 16 vCPUs (AMD EPYC).", "Of these, the runs added for the analysis of the shells (methods run: r²SCAN+U) used 24 vCPU-minutes.", "Of these, the runs added for the analysis of the band edges (methods run: r²SCAN+U) used 25 vCPU-minutes.", "A calculation may also rest on runs that weren't added for it."]}}